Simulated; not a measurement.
{"reaction": "[Sn(OH)₅(H₂O)]⁻ + 2 H⁺ + 2 e⁻ ⇌ [Sn(OH)₃]⁻ + 3 H₂O", "what": "Reduction of Sn(IV) with only water's ligands, at a net charge of −1, to Sn(II), with a proton for each electron", "about": "An equilibrium in water at 25 °C and infinite dilution, of the sort that decides what wet etches, cleans and polishes dissolve and keep in solution. A complex here has one central atom, and is given in its lowest form found, with whatever number of bound waters that has. Ions and ligands are crossed to fill series, so many of these species would really precipitate, polymerise or react further, or form too slowly to be seen, and none of that is considered.", "series": ["Reduction of M(IV) with only water's ligands, at a net charge of −1, to M(II), with a proton for each electron", "Reduction of Sn(IV) with only water's ligands, at a net charge of q, to Sn(II), with a proton for each electron"], "method": {"solvent": "There are two models of the water, both inside a continuum. The fuller one gives each solute 12 explicit outer waters, beyond any that are bound to its centre. The other has no outer waters. The continuum has no hydrogen bonds, and hydrates small or highly charged ions too weakly, so without outer waters a reaction that neutralises charge is often too favourable by many powers of ten.", "structures": "The learned potential OrbMol-v2, with a cheap continuum and corrections from DFT, searched the number of bound waters, the donors, the protons' places, the shape and the conformation. The lowest forms were then relaxed in B3LYP-D4 by PySCF, in C-PCM water with SMD's radii, with def2-SVP on H to F, def2-TZVP on heavier atoms (less the main groups' f functions), and diffuse functions on N, chalcogens and halogens. They were ranked by their free energy in ωB97M-V, the main method, less 8 kJ/mol for each bound water, which is our estimate of its gain from outer waters. The lowest was given outer waters, as were any close second and any likely form with one or two more bound waters, which may last only among outer ones. The lowest of those was then taken, by that method and the potential's vibrations, or by DFT's own where those were in doubt. It's used in every method. The model with no outer waters uses the form from which that cluster was begun, which needn't be its own lowest. Except under its clusters, a species is described below as it is with no outer waters.", "outer_waters": "The learned potential searched about 250 arrangements of the outer waters on that form, and B3LYP-D4 relaxed the whole of the likeliest cluster in which the solute keeps its protons and ligands. Its vibrations are from one-sided differences of DFT's forces, less the potential's estimate of their anharmonic error. A solute X has the chemical potential of X(H₂O)₁₂, less that of (H₂O)₁₂ at a twelfth of the liquid's concentration. One minimum so stands for the liquid's many arrangements. Bound waters may come off as it relaxes, which leaves more than 12 outer ones, and those further ones are subtracted at water's own chemical potential. The solute's conformation isn't searched again among the waters, so it may keep an inner hydrogen bond that they would really open. A free ligand, or an ion with only water's ligands, usually has the mean of two or three independent searches. Any CCSD(T) value with outer waters is ωB97M-V's, plus what CCSD(T) changes in the reaction without them, in which each proton is for this counted as H₃O⁺ less H₂O. There is none if a species has another form among the waters.", "free_energies": "All methods share the terms for nuclear motion: a rigid rotor with B3LYP-D4's unscaled harmonic vibrations, from differences of its forces, with Grimme's free-rotor entropy for modes under about 100 cm⁻¹. Small imaginary wavenumbers, which waters' nearly free turns often give, count as real. The terms include the spin's multiplicity and the symmetry number, which for a complex and its clusters is that of its donors on the nearest ideal polyhedron, halved if it's chiral and its ligand isn't. A linear complex has the whole molecule's, if that is larger. Other forms, conformers and orbital degeneracy aren't counted. Solutes are at 1 mol/L, and water is the pure liquid.", "energies": "Final energies are single points by PySCF, in the def2-TZVPD basis with density fitting, in SMD's continuum of water at 25 °C, with SMD18's radii for Br and I and at least 2 Å for each metal. Elements past Kr have def2's scalar-relativistic core potentials, and there is no other relativity, no spin–orbit coupling and no counterpoise correction. The second continuum is C-PCM, with 1.2 times the van der Waals radii (1.32 Å for H, and at least 2.4 Å for metals) and no surface tensions. The values in a vacuum are on the same structures. There most ions with two or more negative charges don't bind their last electrons, which only the basis holds in. CCSD(T) is a composite estimate of its basis limit in a vacuum, with ωB97M-V's solvation energy added: Hartree–Fock in quadruple zeta, MP2's correlation extrapolated from triple and quadruple zeta (both by PySCF), and Psi4's DLPNO-CCSD(T) less its local MP2 in triple zeta, with its normal cut-offs, but for a tight one on pairs and looser ones on triples. The bases are jun-cc-pV(n+d)Z for H, B to F and Al to Cl, cc-pwCVnZ for the d block, and aug-cc-pwCVnZ less its highest diffuse shell for the heavier p block, with core potentials from Cu on. The d block's outer cores and the heavier p block's d shells are correlated, and other cores are frozen. On 14 small reactions of ours, the local approximation was 0.014 eV (0.6% of their mean size) from canonical CCSD(T) on average, and at most 0.04 eV (3%), and bound every complex a little too weakly.", "water": "With outer waters, a water molecule's chemical potential is the step from (H₂O)₁₂ to (H₂O)₁₃, by the means of about 16 searches of each. Without them, it's that of one molecule in the continuum, at 55.34 mol/L.", "electrons": "The electron is at the standard hydrogen electrode, with H₂ gas at 1 bar calculated in the same method.", "properties": "Charges, spins and Wiberg's bond orders are of ωB97M-V's orbitals in SMD, in intrinsic atomic orbitals that are built on the free atoms' Hartree–Fock orbitals. The frontier levels are that calculation's too, where the lowest empty one is often a diffuse state, and the dipole is about the centre of mass.", "tests": "Of 464 species that were searched again with twice the starts, 13 came out over 14 kJ/mol lower with outer waters, which is 2.5 powers of ten in a constant, and 13 as much higher. The largest fall was 25 kJ/mol. Of 925 searches of outer waters on ions that had several, 1 ended over 25 kJ/mol above their middle one, or the lower of two. Such a stray is left out, but wouldn't be noticed in a complex with a ligand, which nearly always has only one. In 189 reactions with no outer waters, ωB97M-V/def2-QZVPPD was 2.9 kJ/mol from the main method on average (4.2% of their free energies' mean size). In 189 reactions with no outer waters, ωB97M-V by Psi4 was 0.9 kJ/mol from the main method on average (1.3% of their free energies' mean size).", "runs": "The runs below include those on rival forms, whose warnings needn't apply to the forms that are used."}, "results": [{"model": "with 12 outer waters", "equation": "[Sn(OH)₅(H₂O)]⁻ + 2 H⁺ + 2 e⁻ ⇌ [Sn(OH)₃]⁻ + 3 H₂O", "known_error": "Against 76 potentials that were measured, or follow from measured constants, ωB97M-V's values with 12 outer waters were 0.20 V off on average (34% of their mean size), with a mean error of +0.12. The other methods' average misses were: PBE0-D3(BJ) 0.19, r²SCAN-D4 0.31, CCSD(T) 0.08 (on 12). Between like-charged cases that differ only in the ion or the ligand, the 104 changes were off by 35% of their measured mean size, and 96% of the 83 of 0.2 V or more had the right sign. Within one oxidation state, the 46 changes were off by 14% of their measured mean size, and 100% of the 35 of 0.2 V or more had the right sign. The check of ωB97M-V, whose marks were 0.3 V, 50% and 85%, was passed. For the 6 with this case's charges, the mean error was +0.17, with a standard deviation of 0.39. For the 4 with this ion, the mean error was −0.08. For the 47 with only water's ligands, the mean error was +0.14, with a standard deviation of 0.27.", "scatter": "Independent searches of one solute's outer waters scatter by about 6 kJ/mol, which here is a standard deviation of about 0.03 in the value.", "standard potential against the hydrogen electrode, in V": {"ωB97M-V": 0.02, "PBE0-D3(BJ)": 0.18, "r²SCAN-D4": 0.0, "CCSD(T)": 0.02}, "agreement": "The 4 methods agree in sign, and span 0.18. They share the structures and the model of the water, whose errors aren't in that spread."}, {"model": "with no outer waters", "equation": "[Sn(OH)₅(H₂O)]⁻ + 2 H⁺ + 2 e⁻ ⇌ [Sn(OH)₃]⁻ + 3 H₂O", "known_error": "Against 76 potentials that were measured, or follow from measured constants, ωB97M-V's values with no outer waters were 0.47 V off on average (83% of their mean size), with a mean error of +0.43. The other methods' average misses were: PBE0-D3(BJ) 0.36, r²SCAN-D4 0.27, LC-ωPBE-D3(BJ) 0.44, CCSD(T) 0.29 (on 12). Between like-charged cases that differ only in the ion or the ligand, the 104 changes were off by 29% of their measured mean size, and 99% of the 83 of 0.2 V or more had the right sign. Within one oxidation state, the 46 changes were off by 18% of their measured mean size, and 100% of the 35 of 0.2 V or more had the right sign. The check of ωB97M-V, whose marks were 0.3 V, 50% and 85%, was missed. For the 6 with this case's charges, the mean error was +0.29, with a standard deviation of 0.45. For the 4 with this ion, the mean error was +0.70. For the 47 with only water's ligands, the mean error was +0.43, with a standard deviation of 0.37.", "standard potential against the hydrogen electrode, in V": {"ωB97M-V": 0.25, "PBE0-D3(BJ)": 0.33, "r²SCAN-D4": 0.16, "LC-ωPBE-D3(BJ)": 0.18, "CCSD(T)": 0.24}, "agreement": "The 5 methods agree in sign, and span 0.17, or 68% of ωB97M-V's value. They share the structures and the model of the water, whose errors aren't in that spread.", "in_another_continuum": {"ωB97M-V in C-PCM": 0.24}}], "change_per_unit_of_pH_V": -0.059, "free_energy's_parts_kJ_per_mol, with H₂ as the reductant": {"ωB97M-V energy in a vacuum": 49.5, "ωB97M-V SMD solvation": -58.5, "B3LYP-D4 nuclear motion, with spin and symmetry": -38.7, "total with no outer waters": -47.7, "ωB97M-V change to the model with outer waters": 43.5, "total with 12 outer waters": -4.2}, "species": [{"species": "[Sn(OH)₅(H₂O)]⁻", "spin": "singlet", "coordination_number": 6, "shape": "octahedral", "opposite_each_other": ["H₂O and OH", "OH and OH", "OH and OH"], "bonds_to_the_centre": [{"donor": "OH", "B3LYP-D4_lengths_Å": [2.05, 2.056, 2.057, 2.062, 2.063], "ωB97M-V_bond_orders": [0.56, 0.55, 0.55, 0.55, 0.54]}, {"donor": "H₂O", "B3LYP-D4_lengths_Å": [2.409], "ωB97M-V_bond_orders": [0.21]}], "ωB97M-V_charges_e": {"Sn": 1.93, "OH, on average": -0.61, "H₂O": 0.14}, "most_positive_proton": {"on": "O", "ωB97M-V_charge_e": 0.43, "B3LYP-D4_bond_length_Å": 0.972}, "ωB97M-V_levels_eV": {"highest filled": -10.276, "lowest empty": 0.428}, "ωB97M-V_dipole_D": 8.03, "ωB97M-V_SMD_solvation_energy_kJ_per_mol": -350.1, "CCSD_T1_diagnostic": 0.0148, "B3LYP-D4_zero_point_energy_kJ_per_mol": 230.0, "symmetry_number": 4, "searched": {"relaxations by the learned potential": 264, "constitutions ranked by DFT": 5, "forms that DFT began to relax": 9}, "other_forms": [{"form": "[Sn(OH)₅]⁻", "spin": "singlet", "shape": "trigonal bipyramidal", "donors": {"OH": 5}, "free_energy_above_it_with_no_outer_waters_kJ_per_mol": {"ωB97M-V": -1.7, "PBE0-D3(BJ)": -7.2, "r²SCAN-D4": 0.2, "LC-ωPBE-D3(BJ)": -6.6}}], "B3LYP-D4_harmonic_wavenumbers_cm⁻¹": "89 109 119 128 142 160 165 174 188 192 200 212 224 228 231 257 429 450 493 511 514 528 549 782 793 812 820 838 1562 3742 3793 3798 3799 3802 3806 3821", "B3LYP-D4_atoms_Å": "Sn 0.000 0.000 0.000; O -0.828 -0.762 1.714; O -1.548 -0.839 -1.072; O 1.274 -1.547 -0.463; O 0.772 0.793 -2.140; O -0.901 1.855 0.010; O 1.661 0.878 0.835; H -0.278 -0.533 2.478; H -1.458 -0.625 -2.012; H 0.767 -2.254 -0.889; H 0.817 1.763 -2.176; H 1.672 0.484 -2.339; H -1.817 1.767 -0.293; H 1.441 1.777 1.123", "forms_compared_with_outer_waters": {"about": "Each is from its own search, and as DFT left it. Their free energies are by ωB97M-V and the learned potential's vibrations, and are unsure by about 10 kJ/mol. ", "forms": [{"form": "[Sn(OH)₅(H₂O)]⁻", "spin": "singlet", "shape": "octahedral", "donors": {"OH": 5, "H₂O": 1}, "free_energy_kJ_per_mol": 0}, {"form": "[Sn(OH)₅]⁻", "spin": "singlet", "shape": "trigonal bipyramidal", "donors": {"OH": 5}, "free_energy_kJ_per_mol": 21}]}, "its_clusters_with_outer_waters": [{"hydrogen_bonds_given_to_the_outer_waters": 6, "hydrogen_bonds_taken_from_them": 8, "ωB97M-V_charge_on_them_e": -0.36, "B3LYP-D4_bonds_to_the_centre_Å": {"OH": [2.052, 2.062, 2.067, 2.082, 2.091], "H₂O": [2.268]}, "ωB97M-V_chemical_potential_less_that_with_no_outer_waters_kJ_per_mol": -16.4}, {"hydrogen_bonds_given_to_the_outer_waters": 7, "hydrogen_bonds_taken_from_them": 10, "ωB97M-V_charge_on_them_e": -0.45, "B3LYP-D4_bonds_to_the_centre_Å": {"OH": [2.064, 2.069, 2.075, 2.077, 2.088], "H₂O": [2.23]}, "ωB97M-V_chemical_potential_less_that_with_no_outer_waters_kJ_per_mol": -24.6}], "the_first_cluster's_B3LYP-D4_atoms_Å": "Sn 0.000 0.000 0.000; O -1.126 -0.745 1.559; O -1.376 -0.715 -1.344; O 1.191 -1.674 -0.230; O 1.140 0.824 -1.779; O -0.920 1.877 0.041; O 1.543 0.746 1.182; H -0.602 -0.786 2.374; H -1.491 -0.112 -2.109; H 0.728 -2.324 -0.796; H 0.740 1.680 -2.092; H 2.075 1.015 -1.515; H -1.787 1.793 0.486; H 1.376 1.687 1.383; O 3.595 1.051 -0.555; H 3.839 0.113 -0.759; H 2.958 0.970 0.204; O 1.529 -0.522 3.544; H 2.227 -0.172 4.117; H 1.584 0.008 2.699; O 3.896 3.430 -1.860; H 4.701 3.856 -1.530; H 3.850 2.564 -1.387; O 3.797 -1.630 -0.990; H 2.830 -1.663 -0.761; H 4.231 -2.049 -0.214; O -1.732 1.028 -3.609; H -1.210 1.809 -3.331; H -1.235 0.655 -4.352; O -0.592 -3.175 -1.994; H -0.215 -3.162 -2.886; H -0.960 -2.256 -1.854; O 1.563 4.785 -1.209; H 1.332 4.459 -0.309; H 2.416 4.338 -1.425; O -3.194 0.983 1.644; H -3.209 1.441 2.497; H -2.479 0.296 1.732; O -0.302 3.058 -2.277; H -0.689 2.757 -1.412; H 0.341 3.766 -2.023; O 0.767 3.578 1.178; H 0.384 4.063 1.924; H 0.025 3.024 0.799; O 4.704 -2.848 1.381; H 5.173 -2.219 1.949; H 3.765 -2.843 1.712; O 2.069 -2.820 2.064; H 1.919 -2.091 2.707; H 1.712 -2.446 1.214"}, {"species": "[Sn(OH)₃]⁻", "spin": "singlet", "coordination_number": 3, "shape": "trigonal pyramidal", "bonds_to_the_centre": [{"donor": "OH", "B3LYP-D4_lengths_Å": [2.123, 2.124, 2.127], "ωB97M-V_bond_orders": [0.57, 0.57, 0.56]}], "ωB97M-V_charges_e": {"Sn": 0.99, "OH, on average": -0.66}, "most_positive_proton": {"on": "O", "ωB97M-V_charge_e": 0.369, "B3LYP-D4_bond_length_Å": 0.97}, "ωB97M-V_levels_eV": {"highest filled": -8.161, "lowest empty": 1.052}, "ωB97M-V_dipole_D": 9.01, "ωB97M-V_SMD_solvation_energy_kJ_per_mol": -316.3, "CCSD_T1_diagnostic": 0.018, "B3LYP-D4_zero_point_energy_kJ_per_mol": 93.0, "B3LYP-D4_symmetric_stretch_of_the_bonds_to_the_centre_cm⁻¹": 445, "symmetry_number": 3, "searched": {"relaxations by the learned potential": 264, "constitutions ranked by DFT": 6, "forms that DFT began to relax": 9}, "B3LYP-D4_harmonic_wavenumbers_cm⁻¹": "73i 11 104 182 192 195 400 406 445 708 712 737 3790 3793 3794", "B3LYP-D4_atoms_Å": "Sn 0.000 0.000 0.000; O 0.196 2.081 0.368; O -2.027 0.184 0.605; O -0.575 0.462 -1.996; H 1.133 2.333 0.381; H -2.222 -0.449 1.313; H -0.455 -0.315 -2.564", "its_clusters_with_outer_waters": [{"hydrogen_bonds_given_to_the_outer_waters": 2, "hydrogen_bonds_taken_from_them": 6, "ωB97M-V_charge_on_them_e": -0.47, "B3LYP-D4_bonds_to_the_centre_Å": {"OH": [2.118, 2.133, 2.164]}, "ωB97M-V_chemical_potential_less_that_with_no_outer_waters_kJ_per_mol": -2.4}, {"hydrogen_bonds_given_to_the_outer_waters": 3, "hydrogen_bonds_taken_from_them": 6, "ωB97M-V_charge_on_them_e": -0.44, "B3LYP-D4_bonds_to_the_centre_Å": {"OH": [2.137, 2.138, 2.138]}, "ωB97M-V_chemical_potential_less_that_with_no_outer_waters_kJ_per_mol": -3.4}, {"hydrogen_bonds_given_to_the_outer_waters": 3, "hydrogen_bonds_taken_from_them": 6, "ωB97M-V_charge_on_them_e": -0.44, "B3LYP-D4_bonds_to_the_centre_Å": {"OH": [2.137, 2.137, 2.139]}, "ωB97M-V_chemical_potential_less_that_with_no_outer_waters_kJ_per_mol": -6.3}], "the_first_cluster's_B3LYP-D4_atoms_Å": "Sn 0.000 0.000 0.000; O 0.270 1.983 -0.737; O -2.077 0.396 -0.116; O -0.047 -0.828 -1.999; H 1.204 2.107 -1.016; H -2.589 -0.344 0.277; H 0.664 -1.482 -2.097; O 2.948 2.261 -1.648; H 2.853 1.984 -2.594; H 3.470 1.556 -1.235; O -3.685 -1.721 0.894; H -4.014 -1.949 -0.013; H -3.132 -2.473 1.156; O -2.857 2.612 1.220; H -2.059 3.187 1.156; H -2.572 1.772 0.762; O 2.530 1.591 -4.276; H 1.594 1.258 -4.282; H 3.065 0.849 -4.597; O -2.211 -0.356 -5.394; H -1.395 0.082 -5.038; H -1.918 -0.822 -6.192; O -4.774 3.362 -0.550; H -4.569 4.250 -0.880; H -4.075 3.174 0.133; O -0.479 4.002 0.807; H -0.139 3.240 0.246; H 0.095 4.017 1.587; O -3.491 1.415 -2.163; H -4.038 2.084 -1.696; H -2.975 0.980 -1.429; O -2.245 -1.969 -3.089; H -2.323 -1.465 -3.930; H -1.459 -1.561 -2.635; O -1.209 2.854 -2.802; H -0.667 2.581 -2.010; H -2.079 2.415 -2.645; O -4.521 -2.130 -1.665; H -4.871 -3.013 -1.851; H -3.687 -2.061 -2.206; O -0.062 0.777 -4.142; H -0.029 0.162 -3.352; H -0.482 1.594 -3.766"}], "run_times": ["a search by a learned potential (OrbMol-v2, with a cheap continuum), with single points by B3LYP-D4 in C-PCM water in PySCF, 3 runs (3 to 11 atoms): 18 to 98 s each on 8 vCPUs (AMD EPYC).", "relaxation of the likeliest forms by B3LYP-D4 in C-PCM water, in PySCF, 4 runs (3 to 13 atoms): 17 to 362 s each on 4 vCPUs (AMD EPYC).", "a search by a learned potential (OrbMol-v2, with a cheap continuum), with single points and forces by B3LYP-D4 in C-PCM water in PySCF, 2 runs (13 to 14 atoms): 91 to 111 s each on 8 vCPUs (AMD EPYC).", "relaxation of the likeliest forms by B3LYP-D4 in C-PCM water, in PySCF (14 atoms): 160 s on 8 vCPUs (Intel Xeon).", "vibrations by B3LYP-D4 in C-PCM water, in PySCF, 4 runs (2 to 11 atoms): 5 to 329 s each on 4 vCPUs (AMD EPYC).", "def2-TZVPD single points in PySCF, in four functionals in SMD water, and in ωB97M-V also in C-PCM and a vacuum, 10 runs (2 to 14 atoms): 5 to 263 s each on 4 vCPUs (AMD EPYC, Intel Xeon).", "vibrations by B3LYP-D4 in C-PCM water, in PySCF (14 atoms): 169 s on 16 vCPUs (AMD EPYC).", "a search of outer waters by a learned potential (OrbMol-v2, with a cheap continuum), 7 runs (43 to 50 atoms): 420 to 865 s each on 32 vCPUs (AMD EPYC, Intel Xeon).", "relaxation with outer waters by B3LYP-D4 in C-PCM water, in PySCF, 7 runs (43 to 50 atoms): 326 to 725 s each on 16 vCPUs (AMD EPYC, Intel Xeon).", "def2-TZVPD single points in PySCF, in three functionals in SMD water, 7 runs (43 to 50 atoms): 527 to 1,178 s each on 16 vCPUs (AMD EPYC, Intel Xeon).", "vibrations with outer waters by B3LYP-D4 in C-PCM water, in PySCF, 7 runs (43 to 50 atoms): 1,337 to 1,851 s each on 32 vCPUs (AMD EPYC, Intel Xeon).", "a search for forms with more bound waters by a learned potential (OrbMol-v2, with a cheap continuum), with single points by B3LYP-D4 in C-PCM water in PySCF (13 atoms): 46 s on 8 vCPUs (AMD EPYC).", "relaxation by B3LYP-D4 in C-PCM water, in PySCF (2 atoms): 17 s on 4 vCPUs (AMD EPYC)."]}